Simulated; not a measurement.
{"formula": "C4H12CoO9", "space_group": "Cc", "property": "relaxed structure and formation energy", "method": {"name": "r²SCAN+U+rVV10 (U = 2.3 eV on Co)", "program": "dft", "known_error": "On molecular and organic crystals with hydrogen in our tests, none with a Hubbard U, it put 14 formation energies 0.1 eV per atom below their measured enthalpies, and made volumes 5% too small, on average. Its competing phases and elements may have used any of our builds. Put on one zero, their energies agreed within 0.13 meV per atom in nine of ten, but about one magnetic run in fifty ended in another state."}, "notes": ["A learned potential took the relaxation's first steps, and DFT finished it. No distortion of lower symmetry was looked for, except any that an order of spins or orbitals brings, so the crystal may be unstable against one.", "The hull is built from a list of measured and predicted phases of these elements, in the same method. Most of those were relaxed by a learned potential and then loosely by DFT, which in a few left the potential's cell as it was.", "The energies of the metals with a U, and of O₂, F₂ and Cl₂, each have a shift that is fitted to measured formation enthalpies.", "The formation energy leaves out zero-point energy, which matters with so much hydrogen.", "An organic compound can lie far above the hull and still keep, since its bonds change only over high barriers.", "The groups are judged by their atoms' distances, and leave out bonds to metals.", "A label such as H1 counts that element's sites, in the structure's order.", "The formation energy is relative to Co's fitted energy, H₂ molecules, graphite and O₂'s fitted energy.", "Our list of phases has no other structure of this formula, so none was compared.", "In our tests on oxides, the gap in r²SCAN with a U missed measured ones by 0.5 eV on average, and was about as often too wide as too narrow.", "r²SCAN+U+rVV10 can choose the wrong magnetic order, or give one to a crystal that really has none.", "With a U, an order of the d orbitals can distort a crystal far more than it really does."], "caution": "Some of these results are doubtful; see the notes after them.", "values": {"formation_energy_eV_per_atom": -0.96, "energy_above_hull_meV_per_atom": 81, "band_gap_eV": 3.1, "gap_is_direct": true, "least_direct_gap_eV": 3.1, "density_g_per_cm3": 2.02, "volume_Å3_per_atom": 8.33, "magnetic_order": "ferromagnetic", "kind_of_order_is_decided_in_this_method": false, "net_moment_μB_per_formula_unit": 3.0, "covalent_groups_of_non_metals_per_formula_unit": {"C4H2O4": 1, "H2O": 5}, "dimensions_of_bonding": 1, "is_polar": false, "nearest_neighbours_Å": {"H–O": 0.97, "H–C": 1.08, "C–O": 1.26, "Co–O": 2.06}, "neighbours": {"Co": "6 O at 2.06 to 2.14 Å [CoO₆ octahedron, angles 85 to 98°]", "H1 and H12": "1 C at 1.08 Å", "H2 and H11": "1 O at 0.97 to 0.98 Å, facing 1 O at 1.85 Å (O–H···O 173 to 174°)", "H3, H4, H5, H6, H7, H8, H9 and H10": "1 O at 0.98 to 0.99 Å, facing 1 O at 1.68 to 1.72 Å (O–H···O 155 to 173°)", "C1 and C4": "2 O at 1.26 to 1.28 Å (124° apart) and 1 C at 1.48 Å", "C2 and C3": "1 H at 1.08 Å and 2 C at 1.33 to 1.48 Å (C–C–C 123°)", "O1 and O8": "1 C at 1.26 Å", "O2 and O7": "1 C at 1.28 Å and 1 Co at 2.08 to 2.09 Å (C–O–Co 134°)", "O3, O4, O5 and O6": "2 H at 0.97 to 0.99 Å (106 to 112° apart) and 1 Co at 2.06 to 2.14 Å", "O9": "2 H at 0.99 Å (106° apart)"}, "lowest_mixture_of_other_formulas": [{"formula": "H2O", "space_group": "R-3", "share_of_atoms": 0.692, "formation_energy_eV_per_atom": -1.085, "structure_is_from": "the Materials Project"}, {"formula": "CoCO3", "space_group": "R-3c", "share_of_atoms": 0.192, "formation_energy_eV_per_atom": -1.506, "structure_is_from": "the Materials Project"}, {"formula": "C", "share_of_atoms": 0.115}], "energy_above_that_mixture_meV_per_atom": 81}, "structure": {"cell": {"a": 5.165, "b": 12.842, "c": 13.126, "beta": 95.36}, "sites": [["Co", "4a", 0, 0.0291, 0], ["H", "4a", 0.0118, 0.3013, 0.7911], ["H", "4a", 0.0337, 0.428, 0.5919], ["H", "4a", 0.1085, 0.3526, 0.9616], ["H", "4a", 0.1641, 0.2096, 0.0667], ["H", "4a", 0.1694, 0.1365, 0.1643], ["H", "4a", 0.2238, 0.4838, 0.1469], ["H", "4a", 0.2755, 0.0187, 0.3535], ["H", "4a", 0.3295, 0.365, 0.3357], ["H", "4a", 0.3343, 0.2915, 0.4332], ["H", "4a", 0.3878, 0.1478, 0.5373], ["H", "4a", 0.4687, 0.0683, 0.9091], ["H", "4a", 0.4871, 0.1975, 0.7092], ["C", "4a", 0.0971, 0.1308, 0.6773], ["C", "4a", 0.2135, 0.2902, 0.7768], ["C", "4a", 0.2855, 0.2086, 0.7237], ["C", "4a", 0.4012, 0.3686, 0.8226], ["O", "4a", 0.1174, 0.1184, 0.2877], ["O", "4a", 0.1708, 0.0823, 0.6002], ["O", "4a", 0.2069, 0.459, 0.5967], ["O", "4a", 0.2195, 0.1402, 0.0932], ["O", "4a", 0.281, 0.3613, 0.407], ["O", "4a", 0.2954, 0.0375, 0.9047], ["O", "4a", 0.3257, 0.4187, 0.8984], ["O", "4a", 0.3819, 0.3832, 0.2126], ["O", "4a", 0.499, 0.1936, 0.4996]], "relaxed_in": "r²SCAN+U+rVV10 (U = 2.3 eV on Co)", "before_relaxation": {"source": "a measured one from the Crystallography Open Database", "space_group": "C2/c", "cell": {"a": 5.293, "b": 13.209, "c": 13.346, "beta": 95.26}, "sites": [["Co", "4e", 0, 0.0185, 0.25], ["H", "8f", 0.043, 0.3, 0.0334], ["H", "8f", 0.079, 0.452, 0.842], ["H", "8f", 0.087, 0.334, 0.2208], ["H", "8f", 0.16, 0.122, 0.4], ["H", "8f", 0.176, 0.185, 0.32], ["H", "8f", 0.216, 0.478, 0.378], ["C", "8f", 0.0982, 0.1358, 0.9257], ["C", "8f", 0.2159, 0.2889, 0.0268], ["O", "4e", 0, 0.2965, 0.25], ["O", "8f", 0.1078, 0.1211, 0.5378], ["O", "8f", 0.1672, 0.0916, 0.8481], ["O", "8f", 0.2042, 0.4752, 0.8416], ["O", "8f", 0.2059, 0.1281, 0.3414]]}}, "measured": ["Measured at 298 K, in space group C2/c: a = 5.293 Å, b = 13.209 Å, c = 13.346 Å and β = 95.26° (Bora and Das, Journal of Solid State Chemistry, 2012; COD 1562950). The relaxed volume is 6.7% smaller. The relaxed crystal is less symmetric than the measured one: its cell's shape differs by strains of up to 0.7%, and its atoms are displaced by up to 0.40 Å."], "notes_on_the_results": {"notes": ["The lowest orders that were compared lie within 1 meV per magnetic atom of each other, so in this method the crystal would order only below about 10 K, if at all, unless other pairs of spins couple more strongly.", "Its volume ends 7% smaller than in the measured structure from which it began. The calculation leaves out thermal and zero-point expansion.", "The crystal's structure is within 0.1 Å of space group C2/c.", "The crystal's relaxation began in space group C2/c with 52 atoms in the primitive cell, and didn't keep that symmetry.", "The strongest bonds, judged by their lengths, form chains and separate H₂O groups, and the shortest contact between those is H–O at 1.68 Å. Between atoms other than H it is O–O at 2.66 Å.", "Without a learned potential's first steps, DFT ends in a similar structure, which isn't clearly lower.", "The relaxed crystal is itself among the listed phases, and the Materials Project or the COD lists a sample in its space group.", "The magnetic order is undecided, since the lowest states are too close to rank with confidence.", "Occupations of the d shells' natural orbitals, out of 1 for each spin, with U = 2.3 eV on Co: Co, majority 1.00 × 4, 0.99 and minority 1.00, 0.99, 0.10 × 2, 0.03.", "The electrons with a U may settle in several states, and this is the lowest that a search found in this cell. The orbitals with a U have less symmetry than the starting structure, and the atoms were free to follow.", "The band gap is direct, at the zone-boundary point k = (0.5, 0.5, 0). Both edges of the gap belong to the minority spin. The conduction bands are as low at the zone-boundary point k = (0.5, 0.5, −0.5), to within 0.01 eV. Here k is in the reciprocal axes of the conventional cell."]}, "run_times": {"relaxation_and_ground_state": ["The learned potential PET-OMat, first guess at the structure, which DFT may not use (52 atoms): 16 s on 4 vCPUs (AMD EPYC).", "r²SCAN+U+rVV10 single point, 35 runs: from 8 s (52 atoms, 16 k-points, light settings) to 48 s (104 atoms, 12 k-points, spin-polarised, light settings) on 16 vCPUs, summing to 10 min.", "r²SCAN+U+rVV10 search for the lowest filling of the orbitals, 5 runs (52 atoms, 9 k-points, spin-polarised, light settings): 24 s to 11 min each on 16 vCPUs (AMD EPYC), summing to 17 min.", "r²SCAN+U+rVV10 relaxation, 9 runs (52 atoms, spin-polarised): from 27 s (24 k-points, 2 steps) to 2.4 min (96 k-points, 2 steps) on 16 vCPUs, summing to 8.6 min.", "r²SCAN+U+rVV10 single point with band energies, 2 runs (52 atoms, 96 k-points, spin-polarised): 51 s (bands at 26 k-points) and 71 s (bands at 44 k-points) on 16 vCPUs (AMD EPYC).", "Together these used 10 vCPU-hours."]}}